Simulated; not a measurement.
{"formula": "MgZnSi2P4", "space_group": "I-4", "property": "Seebeck coefficient against doping and temperature", "of": {"carriers": "holes"}, "method": {"name": "Boltzmann equation at a constant relaxation time, on r²SCAN's bands with spin–orbit coupling", "program": "The DFT code and BoltzTraP2 26.3.1"}, "notes": ["BoltzTraP2 interpolated the bands from 315 k-points that symmetry leaves distinct, and misses further points near the edges by about 1 meV.", "Each mass is that of one parabolic band with as many holes and the same conductivity or Seebeck coefficient.", "The values without an axis are for grains of all orientations side by side.", "While one sign of carrier conducts, the coefficient depends on how the relaxation time changes with energy, and not on its length. The second set of values has scattering in proportion to the density of states, which in doped crystals missed measurements by more, nearly always falling short, and sometimes had the wrong sign.", "Doping only moves the Fermi level in the static crystal's bands, which is crude at 10²¹ per cm³. Phonon drag and polarons are left out, and whether the crystal can be so doped or so heated isn't calculated.", "The remaining notes are on the crystal's structure and ground state.", "The gap in r²SCAN is typically 20 to 30% too narrow, by our tests."], "caution": "Some of these results are doubtful; see the notes after them.", "values": {"net_doping_per_cm3": [1e+18, 1e+19, 1e+20, 1e+21], "seebeck_coefficient_microvolt_per_K": {"300 K": [475, 295, 166, 75], "600 K": [658, 461, 279, 135], "900 K": [740, 542, 348, 174]}, "seebeck_coefficient_with_scattering_by_density_of_states_microvolt_per_K": {"300 K": [331, 151, 52, 9], "600 K": [491, 297, 132, 35], "900 K": [592, 395, 208, 70]}, "seebeck_coefficient_by_axis_microvolt_per_K": {"a": {"300 K": [488, 305, 166, 76], "600 K": [660, 463, 279, 135], "900 K": [740, 542, 348, 174]}, "c": {"300 K": [455, 279, 165, 75], "600 K": [654, 458, 279, 135], "900 K": [739, 541, 348, 173]}}, "conductivity_over_relaxation_time_1e18_per_ohm_m_s": {"300 K": [0.051, 0.5, 4.5, 37], "600 K": [0.041, 0.4, 3.9, 32], "900 K": [0.032, 0.32, 3.1, 27]}, "conductivity_over_relaxation_time_by_axis_1e18_per_ohm_m_s": {"a": {"300 K": [0.047, 0.46, 4.4, 35], "600 K": [0.039, 0.39, 3.7, 31], "900 K": [0.031, 0.31, 3.0, 26]}, "c": {"300 K": [0.061, 0.57, 4.8, 40], "600 K": [0.044, 0.44, 4.2, 35], "900 K": [0.035, 0.34, 3.4, 29]}}, "undoped_seebeck_coefficient_microvolt_per_K": {"900 K": -338}, "undoped_seebeck_coefficient_with_scattering_by_density_of_states_microvolt_per_K": {"900 K": -818}, "undoped_seebeck_coefficient_by_axis_microvolt_per_K": {"a": {"900 K": -403}, "c": {"900 K": -179}}, "undoped_conductivity_over_relaxation_time_1e18_per_ohm_m_s": {"900 K": 0.00031}, "undoped_conductivity_over_relaxation_time_by_axis_1e18_per_ohm_m_s": {"a": {"900 K": 0.00033}, "c": {"900 K": 0.00026}}, "undoped_carriers_of_each_sign_per_cm3": {"900 K": 3000000000000000.0}, "fermi_level_below_the_valence_band_top_eV": {"300 K": [-0.06, 0.0, 0.09, 0.23], "600 K": [-0.22, -0.1, 0.03, 0.2], "900 K": [-0.42, -0.24, -0.06, 0.15]}, "conductivity_mass_in_electron_masses": {"300 K": [0.55, 0.57, 0.62, 0.77], "600 K": [0.69, 0.7, 0.73, 0.88], "900 K": [0.88, 0.88, 0.9, 1.1]}, "seebeck_mass_in_electron_masses": {"300 K": [0.87, 0.98, 1.5, 2.6], "600 K": [1.8, 1.8, 2.0, 2.6], "900 K": [2.2, 2.3, 2.3, 2.5]}, "highest_power_factor_over_relaxation_time_1e10_W_per_m_K2_s": {"300 K": 21, "600 K": 58, "900 K": 81}, "doping_at_that_power_factor_per_cm3": {"300 K": 1e+21, "600 K": 1e+21, "900 K": 1e+21}, "seebeck_coefficient_at_that_power_factor_microvolt_per_K": {"300 K": 75, "600 K": 135, "900 K": 174}, "with_a_coefficient_of_at_least_100_microvolt_per_K": {"highest_power_factor_over_relaxation_time_1e10_W_per_m_K2_s": {"300 K": 18}, "doping_at_that_power_factor_per_cm3": {"300 K": 4e+20}, "seebeck_coefficient_at_that_power_factor_microvolt_per_K": {"300 K": 100}}, "gap_of_these_bands_eV": 1.6}, "structure": {"cell": {"a": 5.525, "c": 10.435}, "sites": [["Mg", "2a", 0, 0, 0], ["Zn", "2c", 0, 0.5, 0.25], ["Si", "2b", 0, 0, 0.5], ["Si", "2d", 0, 0.5, 0.75], ["P", "8g", 0.2201, 0.2413, 0.6289]], "relaxed_in": "r²SCAN", "starting_structure": "a calculated one from the Open Quantum Materials Database"}, "ground_state": {"method": "r²SCAN", "program": "dft", "energy_above_hull_meV_per_atom": 16, "magnetic_order": "none"}, "notes_on_the_results": {"notes": ["The bands have a gap of 1.60 eV, against a gap of 1.60 eV without spin–orbit coupling.", "Within 0.3 eV of their top, the valence bands have maxima at Γ (one valley), at Γ (one valley, 0.15 eV lower) and at Γ (one valley, 0.19 eV lower).", "The undoped values hang on the gap, and the coefficient above all on the assumption that electrons and holes have the same relaxation time. At 900 K they hold only for a perfect crystal, since a real one's defects can outnumber so few carriers. At 900 K the coefficient can be tens of μV/K off, since the sums count no state over 18 kT from the Fermi level. At 300 and 600 K the gap is too wide for the sums to give them.", "The highest power factor is sought among the dopings of 10¹⁷ to 10²¹ per cm³ that give the coefficient the carriers' own sign, and leave the Fermi level within 0.5 eV of the gap. At 300, 600 and 900 K it is still rising at one of those limits. At 300 K its coefficient is under 100 μV/K in size, so the carriers' own conduction of heat would leave a poor thermoelectric."], "on_the_method": {"known_error": "In our only tests with gaps over 1 eV in r²SCAN, on three oxides and TiCoSb, whose gaps reach 2.2 eV, it fell short of all 14 measured coefficients, typically by a third."}}, "run_times": {"this_property": ["r²SCAN+SOC single point with band energies, 3 runs (8 atoms, 4×4×4 k-mesh): from 11 s (bands at 39 k-points) to 26 s (bands at 183 k-points) on 16 vCPUs (AMD EPYC), summing to 56 s.", "BoltzTraP2, band interpolation and Boltzmann transport (8 atoms, 16 bands, 315 irreducible k-points): 9 s on 4 vCPUs (AMD EPYC).", "BoltzTraP2, band interpolation and search for valleys (8 atoms, 16 bands, 315 irreducible k-points): 4 s on 4 vCPUs (AMD EPYC).", "Together these used 16 vCPU-minutes."]}}